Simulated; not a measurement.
{"formula": "PdCuAl3", "space_group": "Cmc2_1", "property": "relaxed structure and formation energy", "method": {"name": "r²SCAN", "program": "dft", "known_error": "On alloys and other crystals with few anions or none in our tests, it missed measured formation enthalpies by 0.05 eV per atom and volumes by 1.5% on average. Its competing phases and elements may have used any of our builds. Put on one zero, their energies agreed within 0.13 meV per atom in nine of ten, but about one magnetic run in fifty ended in another state."}, "notes": ["A learned potential took the relaxation's first steps, and DFT finished it. No distortion of lower symmetry was looked for, except any that an order of spins or orbitals brings, so the crystal may be unstable against one.", "The hull is built from a list of measured and predicted phases of these elements, in the same method. Most of those were relaxed by a learned potential and then loosely by DFT, which in a few left the potential's cell as it was.", "In our tests the cohesive energies of 22 transition metals missed by 0.4 eV per atom on average, and a compound carries its elements' errors in proportion.", "The states at the Fermi level are averaged over about 0.1 eV.", "A label such as Al1 counts that element's sites, in the structure's order.", "The formation energy is relative to fcc Pd (ferromagnetic in r²SCAN, unlike the real metal; the moments lower that metal by about 10 meV per Pd atom), fcc Cu and fcc Al."], "structure": {"cell": {"a": 4.467, "b": 13.67, "c": 4.658}, "sites": [["Pd", "4a", 0, 0.1422, 0], ["Cu", "4a", 0, 0.3602, 0.1198], ["Al", "4a", 0, 0.054, 0.5006], ["Al", "4a", 0, 0.2476, 0.5412], ["Al", "4a", 0, 0.444, 0.6234]], "relaxed_in": "r²SCAN", "before_relaxation": {"source": "a calculated one from the Alexandria database", "space_group": "Cmc2_1", "cell": {"a": 4.49, "b": 13.718, "c": 4.757}, "sites": [["Pd", "4a", 0, 0.1414, 0], ["Cu", "4a", 0, 0.3593, 0.1195], ["Al", "4a", 0, 0.0543, 0.4995], ["Al", "4a", 0, 0.2476, 0.543], ["Al", "4a", 0, 0.4436, 0.6253]]}}, "values": {"formation_energy_eV_per_atom": -0.413, "energy_above_hull_meV_per_atom": 106, "cohesive_energy_eV_per_atom": 4.17, "band_gap_eV": 0.0, "states_at_fermi_level_per_eV_per_atom": 0.15, "unenhanced_sommerfeld_coefficient_mJ_per_K2_per_mol_of_atoms": 0.36, "density_g_per_cm3": 5.86, "volume_Å3_per_atom": 14.22, "magnetic_order": "none", "dimensions_of_bonding": 3, "is_polar": true, "nearest_neighbours_Å": {"Cu–Al": 2.49, "Pd–Al": 2.58}, "neighbours": {"Pd": "9 Al at 2.58 to 2.90 Å and 3 Cu (2 at 2.85 and 1 at 3.03 Å) [distorted anticuboctahedron]", "Cu": "9 Al (8 at 2.49 to 2.70 and 1 at 3.10 Å) and 3 Pd (2 at 2.85 and 1 at 3.03 Å) [distorted anticuboctahedron]", "Al1": "2 Cu at 2.58 Å, 3 Pd (1 at 2.62, 1 at 2.63 and 1 at 2.68 Å) and 7 Al at 2.65 to 2.84 Å [anticuboctahedron]", "Al2": "4 Cu (1 at 2.49, 2 at 2.70 and 1 at 3.10 Å), 4 Pd (1 at 2.58, 2 at 2.70 and 1 at 2.90 Å) and 2 Al at 2.65 and 2.71 Å", "Al3": "3 Cu (1 at 2.58, 1 at 2.61 and 1 at 2.68 Å), 2 Pd at 2.59 Å and 7 Al at 2.71 to 2.84 Å [anticuboctahedron]"}, "lowest_mixture_of_other_formulas": [{"formula": "Pd2Al3", "space_group": "P-3m1", "share_of_atoms": 0.5, "formation_energy_eV_per_atom": -0.804, "structure_is_from": "the Materials Project"}, {"formula": "CuAl2", "space_group": "Fm-3m", "share_of_atoms": 0.3, "formation_energy_eV_per_atom": -0.211, "structure_is_from": "the Materials Project"}, {"formula": "CuAl", "space_group": "C2/m", "share_of_atoms": 0.2, "formation_energy_eV_per_atom": -0.238, "structure_is_from": "the Materials Project"}], "energy_above_that_mixture_meV_per_atom": 100}, "notes_on_the_results": {"notes": ["The crystal lies 106 meV per atom above another structure of this formula, one built by analogy with a form of PdPtAl₃, in space group P3m1. That structure has a formation energy of −0.518 eV per atom and 15.3 Å³ per atom, and is listed with 5 atoms in its primitive cell. On its own mesh of k-points, that structure's gap is zero in r²SCAN.", "No lower state came from starting with parallel spins.", "Its electrons could fill whole bands, but these overlap the next by at least 0.86 eV."]}, "run_times": {"relaxation_and_ground_state": ["The learned potential PET-MAD, first guess at the structure, which DFT may not use (10 atoms): 12 s on 4 vCPUs (AMD EPYC).", "r²SCAN single point, 5 runs (10 atoms): from 11 s (216 k-points, light settings) to 27 s (648 k-points) on 4 vCPUs (Intel Xeon), summing to 1.8 min.", "r²SCAN relaxation, 2 runs (10 atoms): 13 s (270 k-points, 6 steps) and 19 s (648 k-points, 4 steps) on 16 vCPUs (Intel Xeon).", "r²SCAN single point with band energies (10 atoms, 288 k-points, bands at 261 k-points): 22 s on 16 vCPUs (Intel Xeon).", "Together these used 22 vCPU-minutes."]}}